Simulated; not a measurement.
{"formula": "Si3N4", "space_group": "P6_3/m", "property": "a dopant's or impurity's charge states, levels and formation energy", "of": {"defect": "Li on Si's site"}, "series": ["Guests on Si's site in Si3N4 (P6_3/m)", "Li on Si's site in different crystals"], "results": {"r²SCAN": {"method": {"name": "r²SCAN supercell at one k-point, searched from several starting structures in PBEsol, with more supplied afterwards, corrected for its size, and set against HSE06's band edges, with the energies of the states that are stable or nearly so from a larger supercell of 168 atoms", "program": "VASP 6.6.1 for the supercells and the alignment of the band edges, and our DFT code for the host's permittivities, gap in HSE06 and competing phases, with our own scripts for the search, the relaxations and the size correction", "known_error": "As it's run here, against 16 measured levels of s and p elements on a site (12 in Si or Ge), this method was 0.09 eV off on average, or 7% of the gap (34% at worst), where guessing mid-gap is 31% off. That passed our mark. It gave no value for 2 more. The tests of the method as it's run here weren't blind: the calculation, and our rules for which values count, were refined after results on those cases had been seen, though nothing was fitted to them. Formation energies were checked only for 8 interstitial 3d metals in Si, and were 0.43 eV (16%) from measured ones on average, and mostly too low.", "formation_energies": "They are VASP's, all lowered by 0.09 eV, which is our DFT code's difference from it on single points at a charge of −3, each with its own elements. That is because VASP's PAW files here are lighter. At a charge of +1 the shifted energy still lies about 0.11 eV below our DFT code's."}, "values": {"host_band_gap_in_HSE06_eV": 5.77, "stable_charges": [0, -1, -2, -3], "further_charges_may_be_stable": true, "transition_levels": [{"charges": "0/-1", "above_valence_band_eV": 1.0, "below_conduction_band_eV": 4.77}, {"charges": "-1/-2", "above_valence_band_eV": 1.71, "below_conduction_band_eV": 4.06}, {"charges": "-2/-3", "above_valence_band_eV": 2.44, "below_conduction_band_eV": 3.33}], "formation_energy_with_fermi_level_at_valence_band_top_eV": {"0": 7.38, "-1": 8.38, "-2": 10.09, "-3": 12.53}, "formation_energy_with_fermi_level_in_mid_gap_eV": 3.88, "growth_for_these_energies": {"favours_the_defect": "most", "chemical_potentials_from_elements_at_0_K_eV": {"Li": -1.6, "Si": -1.6}, "in_equilibrium_with": ["N₂ gas at 1000 K and 1 bar", "solid LiSi₂N₃ from the Materials Project"]}, "unpaired_electrons": {"0": 3, "-1": 2, "-2": 1, "-3": 0}, "capture_of_a_carrier": {"charge_before": -2, "captures": "electron", "zero_phonon_line_eV": 3.33, "relaxation_energy_eV": 0.87, "mean_phonon_energy_meV": 97, "huang_rhys_factor": 8.9, "classical_barrier_to_nonradiative_capture_eV": 1.75, "emission_peak_if_radiative_eV": 2.46, "emission_width_at_300_K_eV": 0.7}}, "bader_charges": {"method": "Bader's partition of r²SCAN's density in our DFT code, on VASP's structures and spins, in units of e. They are usually much smaller than formal charges.", "by_the_cell's_charge": {"+3": {"guest": 0.91, "atom_that_it_replaces": 3.22, "nearest_neighbours": [{"element": "N", "count": 6, "mean_charge": -1.61, "in_the_perfect_crystal": -2.41}]}, "+1": {"guest": 0.87, "atom_that_it_replaces": 3.22, "nearest_neighbours": [{"element": "N", "count": 4, "mean_charge": -1.8, "in_the_perfect_crystal": -2.41}]}, "0": {"guest": 0.86, "atom_that_it_replaces": 3.22, "nearest_neighbours": [{"element": "N", "count": 4, "mean_charge": -1.95, "in_the_perfect_crystal": -2.41}]}, "−1": {"guest": 0.86, "atom_that_it_replaces": 3.22, "nearest_neighbours": [{"element": "N", "count": 4, "mean_charge": -2.08, "in_the_perfect_crystal": -2.41}]}, "−2": {"guest": 0.86, "atom_that_it_replaces": 3.22, "nearest_neighbours": [{"element": "N", "count": 4, "mean_charge": -2.22, "in_the_perfect_crystal": -2.41}]}, "−3": {"guest": 0.86, "atom_that_it_replaces": 3.22, "nearest_neighbours": [{"element": "N", "count": 4, "mean_charge": -2.37, "in_the_perfect_crystal": -2.41}]}}}, "second_code": {"method": "Our DFT code repeated the stable states in r²SCAN as single points on VASP's structures and spins, with its own PAW files and its own energies of the elements. It then searched each for a lower electronic state, with the spin free and the atoms held. The structures, the band edges, any change in a larger supercell and any hydrogen-like estimate are taken from the first calculation, so those aren't checked.", "levels_above_valence_band": {"(0/−1)": {"VASP_eV": 1.0, "dft_eV": 0.98, "difference_as_percent_of_the_gap": -0.3}, "(−1/−2)": {"VASP_eV": 1.71, "dft_eV": 1.69, "difference_as_percent_of_the_gap": -0.4}, "(−2/−3)": {"VASP_eV": 2.44, "dft_eV": 2.39, "difference_as_percent_of_the_gap": -0.8}}, "formation_energy_from_the_elements_in_mid_gap": {"VASP_eV": 3.96, "dft_eV": 3.88, "difference_as_percent": -2.1}, "search_by_charge": {"+3": "It found no state more than 0.05 eV lower.", "+1": "It found no state more than 0.05 eV lower.", "0": "It found no state more than 0.05 eV lower.", "−1": "It found no state more than 0.05 eV lower.", "−2": "It found no state more than 0.05 eV lower.", "−3": "It found no state more than 0.05 eV lower."}}, "g0w0": {"method": "Our DFT code ran G₀W₀ from r²SCAN, without spin–orbit coupling, on the host's own cell, with a k-mesh of 5×2×2, and on the defect's closed shells, with the supercell's 84 sites and one k-point. A closed shell's quasiparticle gives the level with the atoms held, and our own code corrects that for the cell's size, taking its charge as a point. VASP's energy of the relaxation that follows is added where an electron leaves, and subtracted where one arrives. A level that takes several electrons at once is the mean of its steps. These levels weren't converged in the cell's size or checked against measurements, and a d or f level can depend strongly on the functional from which G₀W₀ starts.", "host's_gap_eV": 6.63, "levels": {"(−2/−3)": {"r²SCAN's_level_as_percent_of_HSE06's_gap": 42, "G₀W₀'s_level_above_its_valence_band_eV": 2.5, "as_percent_of_its_gap": 38, "steps": [{"from_charge": -3, "to_charge": -2, "G₀W₀'s_level_with_the_atoms_held_eV": 1.93, "r²SCAN's_relaxation_energy_eV": 0.58, "change_in_a_larger_supercell_eV": -0.01}]}}}}, "HSE06": {"method": {"name": "HSE06 supercell at one k-point, with the atoms relaxed from where r²SCAN left them after a search in PBEsol, and from its own state with a further hole, and from the structures that were supplied afterwards, and corrected for its size, with r²SCAN's changes of energy in a larger supercell of 168 atoms", "program": "Our DFT code, after the semilocal runs in VASP 6.6.1, with our own scripts for the search, the relaxations and the size correction", "known_error": "As it's run here, against 18 measured levels of s and p elements on a site (13 in Si or Ge), this method was 0.08 eV off on average, or 9% of the gap (36% at worst), and mostly too high, where guessing mid-gap is 32% off. That passed our mark. The tests of the method as it's run here weren't blind: the calculation, and our rules for which values count, were refined after results on those cases had been seen, though nothing was fitted to them."}, "values": {"host_band_gap_eV": 5.77, "stable_charges": null, "transition_levels": [{"charges": "+3/0", "above_valence_band_eV": null, "below_conduction_band_eV": null}, {"charges": "0/-1", "above_valence_band_eV": 0.83, "below_conduction_band_eV": 4.94}, {"charges": "-1/-2", "above_valence_band_eV": 1.47, "below_conduction_band_eV": 4.29}, {"charges": "-2/-3", "above_valence_band_eV": 2.24, "below_conduction_band_eV": 3.53}], "capture_of_a_carrier": {"charge_before": -2, "captures": "electron", "zero_phonon_line_eV": 3.53, "relaxation_energy_eV": 0.91, "mean_phonon_energy_meV": 98, "huang_rhys_factor": 9.3, "classical_barrier_to_nonradiative_capture_eV": 1.88, "emission_peak_if_radiative_eV": 2.62, "emission_width_at_300_K_eV": 0.72}}}, "DD-RSH-CAM": {"method": {"name": "DD-RSH-CAM supercell at one k-point, with the atoms relaxed from where r²SCAN left them after a search in PBEsol, and from its own state with a further hole, and from the structures that were supplied afterwards, and corrected for its size, with r²SCAN's changes of energy in a larger supercell of 168 atoms", "program": "Our DFT code, after the semilocal runs in VASP 6.6.1, with our own scripts for the search, the relaxations and the size correction", "known_error": "As it's run here, against 16 measured levels of s and p elements on a site (13 in Si or Ge), this method was 0.10 eV off on average, or 10% of the gap (42% at worst), and mostly too high, where guessing mid-gap is 31% off. That passed our mark. It gave no value for 2 more. The tests of the method as it's run here weren't blind: the calculation, and our rules for which values count, were refined after results on those cases had been seen, though nothing was fitted to them."}, "values": {"host_band_gap_eV": 6.87, "stable_charges": null, "transition_levels": [{"charges": "+3/+1", "above_valence_band_eV": null, "below_conduction_band_eV": null}, {"charges": "+1/0", "above_valence_band_eV": null, "below_conduction_band_eV": null}, {"charges": "0/-1", "above_valence_band_eV": 1.6, "below_conduction_band_eV": 5.27}, {"charges": "-1/-2", "above_valence_band_eV": 2.24, "below_conduction_band_eV": 4.63}, {"charges": "-2/-3", "above_valence_band_eV": 3.03, "below_conduction_band_eV": 3.84}], "capture_of_a_carrier": {"charge_before": -2, "captures": "electron", "zero_phonon_line_eV": 3.84, "relaxation_energy_eV": 1.01, "mean_phonon_energy_meV": 98, "huang_rhys_factor": 10.3, "classical_barrier_to_nonradiative_capture_eV": 1.99, "emission_peak_if_radiative_eV": 2.83, "emission_width_at_300_K_eV": 0.76}}}}, "agreement": "This defect has no settled list of stable charges in HSE06 or DD-RSH-CAM, so the functionals aren't compared on those, or on whether it has donor or acceptor levels. Of the levels that can be compared, (0/−1) differs most: r²SCAN, HSE06 and DD-RSH-CAM put it 17%, 14% and 23% of the way up their gaps, and differ by 9% of the gap. Levels that aren't settled in HSE06 and DD-RSH-CAM are left out of this comparison, and may differ more. These results aren't independent: they share the structures that were supplied, the hybrids otherwise start from r²SCAN's structures and spins, from each other's, or from their own with a further hole, and try no other charge, and r²SCAN takes HSE06's band edges. At a charge of +1 their spins differ, with a net moment of 2 μB in r²SCAN, 4 μB in HSE06 and 4 μB in DD-RSH-CAM.", "formation_energy_from_the_elements_in_mid_gap": {"about": "The guest comes from its element at 0 K, and any atom that it replaces returns to its own, so no compound limits their chemical potentials. The Fermi level is in the middle of HSE06's gap, and each method has its own lowest charge there. The elements have r²SCAN's structures and magnetic orders in each method, but for weak moments and moves worth under 0.05 eV, and any change that r²SCAN found in a larger supercell is added in each, unless the notes on HSE06 say otherwise. Unless it's noted otherwise, the r²SCAN and rev-vdW-DF2 values are VASP's, shifted by our DFT code's difference from it on single points in r²SCAN. The HSE06 value comes from the same code and supercells as its levels, with no dispersion forces. The rev-vdW-DF2 value comes from single points in VASP on r²SCAN's structures and spins, at each charge within 0.5 eV of the lowest in r²SCAN. HSE06's and rev-vdW-DF2's formation energies haven't been checked against measurements.", "r²SCAN": {"program": "VASP, shifted towards our DFT code", "charge": -3, "energy_eV": 3.88}, "HSE06": {"no_value": "It isn't settled in this method."}, "rev-vdW-DF2": {"program": "VASP, shifted towards our DFT code", "charge": -3, "energy_eV": 3.5}, "agreement": {"on_the_sign": "they agree", "spread_eV": 0.38, "spread_as_percent_of_the_mean_size": 10}}, "explaining_quantities": {"about": "These are for the first supercell, and the charges that came out stable, except those whose energy is only an estimate. Each functional relaxes from the last one's structure, and stops once it's predicted to gain under 8 meV more (16 in r²SCAN, after its first step), so distances may be a few hundredths of an Å off its own minimum, or still the last one's. One k-point can split bonds that should be equal, by as much as 6% for a soft centre in a narrow gap, and so a splitting of that size doesn't show a real distortion. A guest's move off its site may be false too. Orbitals are Kohn–Sham ones at the supercell's one k-point, which misses the band edges, and count from that functional's own valence-band top with no correction for the cell's charge, so they aren't transition levels. The nearest atoms needn't all be bonded.", "host_band_edges_on_r²SCAN's_structure_with_the_mean_potentials_aligned": {"r²SCAN": {"valence_band_top_eV": 0.0, "conduction_band_bottom_eV": 4.98}, "HSE06": {"valence_band_top_eV": -0.69, "conduction_band_bottom_eV": 5.08}}, "host_static_permittivity_in_r²SCAN_principal_values": [7.8, 7.8, 7.8], "r²SCAN": {"moments_and_shares": "within VASP's atomic spheres", "nearest_atoms_of_the_replaced_atom_Å": {"N": [1.73, 1.73, 1.74, 1.74]}, "by_charge": {"+3": {"is_settled": false, "nearest_atoms_Å": {"N": [2.11, 2.3, 2.41, 2.42, 2.44, 2.47]}, "guest_off_its_site_Å": 2.57, "largest_move_of_a_host_atom_Å": 1.88, "the_cell's_moment_μB": 0, "highest_filled_orbital": {"eV": 0.04, "percent_on_the_guest": 1}, "lowest_empty_orbital": {"eV": 3.26, "percent_on_the_guest": 1}}, "+1": {"is_settled": false, "nearest_atoms_Å": {"N": [1.89, 1.89, 1.89, 1.9]}, "guest_off_its_site_Å": 0.03, "largest_move_of_a_host_atom_Å": 0.17, "the_cell's_moment_μB": 2, "moment_on_the_guest_μB": -0.01, "highest_filled_orbital": {"eV": -0.35, "percent_on_the_guest": 0}, "lowest_empty_orbital": {"eV": 0.31, "percent_on_the_guest": 0}}, "0": {"nearest_atoms_Å": {"N": [1.87, 1.88, 1.89, 1.89]}, "guest_off_its_site_Å": 0.02, "largest_move_of_a_host_atom_Å": 0.16, "the_cell's_moment_μB": 3, "moment_on_the_guest_μB": -0.01, "highest_filled_orbital": {"eV": 0.03, "percent_on_the_guest": 0}, "lowest_empty_orbital": {"eV": 0.15, "percent_on_the_guest": 0}}, "-1": {"nearest_atoms_Å": {"N": [1.86, 1.87, 1.89, 1.9]}, "guest_off_its_site_Å": 0.04, "largest_move_of_a_host_atom_Å": 0.16, "the_cell's_moment_μB": 2, "moment_on_the_guest_μB": -0.01, "highest_filled_orbital": {"eV": 0.1, "percent_on_the_guest": 0}, "lowest_empty_orbital": {"eV": 0.43, "percent_on_the_guest": 0}}, "-2": {"nearest_atoms_Å": {"N": [1.86, 1.87, 1.87, 1.94]}, "guest_off_its_site_Å": 0.08, "largest_move_of_a_host_atom_Å": 0.19, "the_cell's_moment_μB": 1, "moment_on_the_guest_μB": -0.01, "highest_filled_orbital": {"eV": 0.4, "percent_on_the_guest": 0}, "lowest_empty_orbital": {"eV": 1.03, "percent_on_the_guest": 0}}, "-3": {"nearest_atoms_Å": {"N": [1.89, 1.89, 1.89, 1.89]}, "guest_off_its_site_Å": 0.05, "largest_move_of_a_host_atom_Å": 0.2, "the_cell's_moment_μB": 0, "highest_filled_orbital": {"eV": 0.65, "percent_on_the_guest": 0}, "lowest_empty_orbital": {"eV": 5.44, "percent_on_the_guest": 0}}}}, "HSE06": {"moments_and_shares": "Hirshfeld's and Voronoi's, in our DFT code", "nearest_atoms_of_the_replaced_atom_Å": {"N": [1.73, 1.73, 1.74, 1.74]}, "by_charge": {"+3": {"is_settled": false, "nearest_atoms_Å": {"N": [2.1, 2.3, 2.4, 2.42, 2.43, 2.47]}, "guest_off_its_site_Å": 2.57, "largest_move_of_a_host_atom_Å": 1.89, "the_cell's_moment_μB": 0, "highest_filled_orbital": {"eV": 0.06, "percent_on_the_guest": 1}, "lowest_empty_orbital": {"eV": 4.38, "percent_on_the_guest": 1}}, "0": {"is_settled": false, "nearest_atoms_Å": {"N": [1.84, 1.89, 1.91, 1.91]}, "guest_off_its_site_Å": 0.05, "largest_move_of_a_host_atom_Å": 0.17, "the_cell's_moment_μB": 3, "moment_on_the_guest_μB": 0.03, "highest_filled_orbital": {"eV": 0.07, "percent_on_the_guest": 1}, "lowest_empty_orbital": {"eV": 1.22, "percent_on_the_guest": 2}}, "-1": {"is_settled": false, "nearest_atoms_Å": {"N": [1.85, 1.86, 1.9, 1.94]}, "guest_off_its_site_Å": 0.07, "largest_move_of_a_host_atom_Å": 0.16, "the_cell's_moment_μB": 2, "moment_on_the_guest_μB": 0.02, "highest_filled_orbital": {"eV": 0.09, "percent_on_the_guest": 1}, "lowest_empty_orbital": {"eV": 1.5, "percent_on_the_guest": 2}}, "-2": {"is_settled": false, "nearest_atoms_Å": {"N": [1.87, 1.87, 1.87, 1.95]}, "guest_off_its_site_Å": 0.09, "largest_move_of_a_host_atom_Å": 0.19, "the_cell's_moment_μB": 1, "moment_on_the_guest_μB": 0.01, "highest_filled_orbital": {"eV": 0.39, "percent_on_the_guest": 1}, "lowest_empty_orbital": {"eV": 1.96, "percent_on_the_guest": 1}}, "-3": {"is_settled": false, "no_atom_moved_in_this_functional": true, "nearest_atoms_Å": {"N": [1.89, 1.89, 1.89, 1.89]}, "guest_off_its_site_Å": 0.05, "largest_move_of_a_host_atom_Å": 0.2, "the_cell's_moment_μB": 0, "highest_filled_orbital": {"eV": 0.61, "percent_on_the_guest": 1}, "lowest_empty_orbital": {"eV": 6.24, "percent_on_the_guest": 0}}}}, "DD-RSH-CAM": {"moments_and_shares": "Hirshfeld's and Voronoi's, in our DFT code", "nearest_atoms_of_the_replaced_atom_Å": {"N": [1.73, 1.74, 1.74, 1.74]}, "by_charge": {"+3": {"is_settled": false, "nearest_atoms_Å": {"N": [2.08, 2.3, 2.37, 2.41, 2.42, 2.45]}, "guest_off_its_site_Å": 2.58, "largest_move_of_a_host_atom_Å": 1.93, "the_cell's_moment_μB": 0, "highest_filled_orbital": {"eV": 0.12, "percent_on_the_guest": 1}, "lowest_empty_orbital": {"eV": 5.59, "percent_on_the_guest": 1}}, "+1": {"is_settled": false, "nearest_atoms_Å": {"N": [1.88, 1.89, 1.9, 1.92]}, "guest_off_its_site_Å": 0.02, "largest_move_of_a_host_atom_Å": 0.18, "the_cell's_moment_μB": 4, "moment_on_the_guest_μB": 0.04, "highest_filled_orbital": {"eV": -0.41, "percent_on_the_guest": 0}, "lowest_empty_orbital": {"eV": 2.59, "percent_on_the_guest": 2}}, "0": {"is_settled": false, "nearest_atoms_Å": {"N": [1.85, 1.9, 1.92, 1.92]}, "guest_off_its_site_Å": 0.05, "largest_move_of_a_host_atom_Å": 0.18, "the_cell's_moment_μB": 3, "moment_on_the_guest_μB": 0.03, "highest_filled_orbital": {"eV": 0.09, "percent_on_the_guest": 1}, "lowest_empty_orbital": {"eV": 2.67, "percent_on_the_guest": 2}}, "-1": {"is_settled": false, "nearest_atoms_Å": {"N": [1.86, 1.86, 1.91, 1.96]}, "guest_off_its_site_Å": 0.08, "largest_move_of_a_host_atom_Å": 0.17, "the_cell's_moment_μB": 2, "moment_on_the_guest_μB": 0.02, "highest_filled_orbital": {"eV": 0.12, "percent_on_the_guest": 1}, "lowest_empty_orbital": {"eV": 3.0, "percent_on_the_guest": 2}}, "-2": {"is_settled": false, "nearest_atoms_Å": {"N": [1.87, 1.88, 1.88, 1.96]}, "guest_off_its_site_Å": 0.09, "largest_move_of_a_host_atom_Å": 0.2, "the_cell's_moment_μB": 1, "moment_on_the_guest_μB": 0.01, "highest_filled_orbital": {"eV": 0.42, "percent_on_the_guest": 1}, "lowest_empty_orbital": {"eV": 3.48, "percent_on_the_guest": 1}}, "-3": {"is_settled": false, "nearest_atoms_Å": {"N": [1.9, 1.9, 1.9, 1.9]}, "guest_off_its_site_Å": 0.05, "largest_move_of_a_host_atom_Å": 0.2, "the_cell's_moment_μB": 0, "highest_filled_orbital": {"eV": 0.64, "percent_on_the_guest": 1}, "lowest_empty_orbital": {"eV": 7.36, "percent_on_the_guest": 0}}}}}, "structure": {"host": {"relaxed_in": "r²SCAN", "relaxed_by": "our DFT code", "cell": {"a": 7.606, "c": 2.906}, "sites": [["Si", "6h", 0.1754, 0.406, 0.25], ["N", "2c", "1/3", "2/3", 0.25], ["N", "6h", 0.3303, 0.2991, 0.25]], "starting_structure": "a measured one from the Crystallography Open Database"}, "defect_in_r²SCAN": {"supercell_vectors_Å": [[3.803, -6.587, 5.812], [-7.606, 0.0, 5.812], [-3.803, -6.587, -5.812]], "the_16_nearest_atoms_from_the_guest_by_charge_Å": {"+3, not settled": [["N", 1.26, 1.7, -0.04], ["N", -2.3, 0.03, -0.04], ["N", -0.15, 2.41, -0.04], ["N", 1.03, -2.19, -0.04], ["N", -0.84, 1.93, 1.23], ["N", -0.83, 1.93, -1.31], ["Si", -2.2, -1.7, -0.05], ["Si", 2.52, -1.27, -0.03], ["N", -1.33, -2.09, 1.4], ["N", 2.45, -0.33, 1.43], ["N", 2.45, -0.32, -1.48], ["N", -1.34, -2.09, -1.51], ["Si", -2.35, 1.02, 1.37], ["Si", -2.35, 1.03, -1.44], ["Si", 2.24, 1.4, 1.42], ["Si", 2.25, 1.4, -1.49]], "+1, not settled": [["N", -0.88, -0.51, -1.6], ["N", 0.24, 1.88, -0.01], ["N", -0.88, -0.52, 1.59], ["N", 1.75, -0.74, 0.0], ["Si", 0.02, 0.01, 2.94], ["Si", 0.02, 0.03, -2.94], ["Si", -1.2, 2.82, 0.0], ["Si", 1.86, 2.48, -0.01], ["Si", -2.27, -1.51, 1.47], ["Si", -2.26, -1.52, -1.48], ["N", -2.57, 1.74, 0.0], ["Si", 2.48, -1.15, 1.48], ["Si", 2.49, -1.16, -1.49], ["N", -2.18, -2.44, 0.0], ["N", 0.2, 1.73, 2.83], ["N", 0.21, 1.75, -2.82]], "0": [["N", -0.86, -0.52, -1.58], ["N", -0.87, -0.53, 1.59], ["N", 1.75, -0.72, 0.0], ["N", 0.25, 1.88, 0.0], ["Si", 0.02, -0.01, -2.9], ["Si", 0.02, -0.01, 2.92], ["Si", -1.2, 2.8, 0.0], ["Si", -2.2, -1.52, -1.47], ["Si", -2.23, -1.52, 1.46], ["Si", 1.87, 2.46, -0.01], ["Si", 2.47, -1.16, 1.45], ["Si", 2.47, -1.16, -1.46], ["N", -2.57, 1.75, 0.0], ["N", -2.17, -2.46, 0.0], ["N", 0.22, 1.72, 2.84], ["N", 0.23, 1.73, -2.83]], "-1": [["N", -0.85, -0.52, 1.57], ["N", -0.86, -0.5, -1.58], ["N", 0.27, 1.87, 0.0], ["N", 1.76, -0.72, 0.0], ["Si", 0.02, -0.04, 2.88], ["Si", 0.03, -0.02, -2.88], ["Si", -2.16, -1.52, -1.47], ["Si", -2.17, -1.52, 1.46], ["Si", -1.18, 2.79, 0.0], ["Si", 1.88, 2.44, 0.0], ["Si", 2.47, -1.17, 1.45], ["Si", 2.47, -1.17, -1.46], ["N", -2.56, 1.75, 0.0], ["N", -2.17, -2.48, -0.01], ["N", 0.24, 1.7, 2.85], ["N", 0.25, 1.72, -2.84]], "-2": [["N", 1.74, -0.65, 0.0], ["N", -0.89, -0.42, 1.59], ["N", -0.9, -0.4, -1.59], ["N", 0.26, 1.92, 0.0], ["Si", 0.02, 0.05, -2.86], ["Si", 0.02, 0.03, 2.86], ["Si", -2.17, -1.43, -1.47], ["Si", -2.17, -1.43, 1.46], ["Si", 2.46, -1.08, 1.41], ["Si", 2.46, -1.08, -1.42], ["Si", -1.18, 2.85, 0.0], ["Si", 1.88, 2.5, 0.0], ["N", -2.57, 1.83, 0.0], ["N", -2.18, -2.4, 0.0], ["N", 0.26, 1.79, -2.84], ["N", 0.24, 1.78, 2.86]], "-3": [["N", 0.27, 1.87, 0.01], ["N", -0.88, -0.5, 1.6], ["N", 1.75, -0.73, -0.01], ["N", -0.89, -0.47, -1.6], ["Si", 0.03, -0.03, 2.87], ["Si", 0.02, -0.01, -2.87], ["Si", -1.1, 2.75, 0.0], ["Si", 1.81, 2.39, 0.0], ["Si", -2.15, -1.5, 1.46], ["Si", -2.15, -1.5, -1.48], ["Si", 2.46, -1.14, 1.41], ["Si", 2.46, -1.14, -1.42], ["N", -2.55, 1.77, -0.01], ["N", -2.17, -2.47, -0.01], ["N", 1.66, -0.67, 2.9], ["N", 1.63, -0.71, -2.91]]}}}, "notes": {"on all the methods": ["Charges from +3 to −3 were calculated, in a supercell of 84 atoms whose images lie 9.6 Å apart. There, at one mean-value k-point, away from Γ, VASP relaxed 90 defect structures with PBEsol, and then, with r²SCAN, the best at each charge that the defect held. A relaxation stops, often at its first step in the second functional, once it is predicted to gain under 4 meV more in the first or 8 meV in the second (16 after its first step), and that gain is counted. One that runs out of steps may have up to 50 meV left. The size correction (after Kumagai and Oba) uses a static permittivity of 7.7 to 7.8 by axis. Of the structures in PBEsol, 36 began from random distortions, at charges of +3, 0, −1, −2 and −3, and twelve of these came to no usable end. Where PBEsol left other forms near the best there, the lowest few were relaxed in r²SCAN too. Last, ten in PBEsol began from the best structure of a nearby charge. That stage found no clearly lower state that is counted. After all that, one more structure was supplied, since other runs of ours suggested a lower state or a further stable charge. At +1 there was one that we had relaxed from a starting structure with opposed moments. That one was relaxed in r²SCAN in the first supercell and, if it was sound there, in the larger one, which decides. That lowered r²SCAN's own state by 1.34 eV at +1. No such find was supplied at other charges, whose changes in the larger supercell stay as they were.", "Only the nearest neighbours are listed, so longer bonds may be left out.", "Every value leaves out spin–orbit coupling, which in r²SCAN hardly changes the host's gap.", "The host was relaxed with its symmetry kept. On a coarser k-mesh that both codes took, VASP's gap with the supercell's PAW files differs from our DFT code's in HSE06 by −0.003 eV (−0.1%), and in DD-RSH-CAM by +0.005 eV (+0.1%).", "DD-RSH-CAM's share of exact exchange comes from the electronic permittivity in r²SCAN, and wasn't made self-consistent. Fitted to the screening in the random-phase approximation on r²SCAN's bands, its inverse range is 1.46 Å⁻¹.", "The search can still miss a lower structure. In 91 settled defects of a random sample, twelve further random starting structures at each charge that they held lowered the least energy at some Fermi level by over 0.1 eV in 11, in r²SCAN's first supercell. The median of those falls was 0.4 eV (17% of the gap), and the largest 1.9 eV. Counting unstable charges too, 27 of 424 states fell by over 0.1 eV. This record's values include no such further random structures.", "To scale any error here, 0.1 eV is 1.7% of this crystal's gap in HSE06. The tests and other runs of ours that the methods' notes cite mostly used earlier builds of the programs."], "on r²SCAN": ["Aligned by the mean electrostatic potential, HSE06's valence-band top lies 0.69 eV below r²SCAN's, and its conduction-band bottom 0.10 eV above r²SCAN's, whose gap is 4.98 eV with the supercell's settings. Unless it is said below, a deep level stays put while those edges move, so its depth changes by that edge's shift.", "With r²SCAN, VASP also relaxed the states that are stable or nearly so in a larger supercell, of 168 atoms whose images lie 13.2 Å apart, and corrected them likewise. That changed their energies by +0.26 eV at +3, +0.06 eV at +2, −0.06 eV at +1, −0.02 eV at 0, 0.00 eV at −1, +0.03 eV at −2 and +0.02 eV at −3. The results include those changes, while the structures and the relaxation that follows a capture are the first cell's. Any other charge takes the change of the nearest one that was repeated. Counting from the valence-band top, the first cell alone gave (+3/+1) at 0.22 eV; (+1/0) at 0.55 eV; (0/−1) at 0.99 eV; (−1/−2) at 1.68 eV; (−2/−3) at 2.44 eV. Not all of that is settled. A still larger cell might move (+3/+1) by up to as much again, either way.", "At a charge of −3, it has 4 N at 1.89 Å, where Si had 4 N at 1.73 Å. At a charge of −2, with one unpaired electron and 65% of the atoms' spin on one N, it has 4 N at 1.86 to 1.94 Å, where Si had 4 N at 1.73 Å. At a charge of −1, with two unpaired electrons and 53% of the atoms' spin on two N, it has 4 N at 1.86 to 1.90 Å, where Si had 4 N at 1.73 Å. At a charge of 0, with three unpaired electrons and 65% of the atoms' spin on four N, it has 4 N at 1.88 Å, where Si had 4 N at 1.73 Å. At a charge of +1, with two unpaired electrons and 70% of the atoms' spin on four N, it has 4 N at 1.89 Å, where Si had 4 N at 1.73 Å.", "At a charge of −2 the defect can capture an electron from the conduction-band bottom, which frees 3.33 eV. The atoms then move, by 0.9 amu^½ Å in mass-weighted distance, and give 0.87 eV to phonons, so the emission peaks at 2.46 eV. Of that relaxation, 0.24 eV is the correction for the cell's size, mostly for the ions' polarisation beyond it. The motion and its forces are only those within the cell. By the forces that set off that motion, the phonons' mean energy is 97 meV, and so the Huang–Rhys factor is 8.9. That makes the band 0.68 eV wide at half its height in the cold, and 0.70 eV at 300 K. The two states' parabolas cross 1.7 eV up, which is the classical barrier to capture without light. Any error in HSE06's gap passes into these energies. Stiff modes rule the phonons' mean energy, so the Huang–Rhys factor is a lower bound. The electron is taken from its band's edge, though by this method it first traps itself in this crystal, by perhaps 0.28 eV, which would lower the zero-phonon line by as much. In our tests of an earlier version of this method in GaN, emission peaks were 0.15 to 0.9 eV too low, or 4 to 26% of its gap.", "At a charge of +1, but for the move of the valence-band top to HSE06's, holes are bound hardly more deeply than in the perfect crystal, if at all, and may lie on the host. So that charge isn't counted. Whether a charge more positive than 0 is stable isn't known, since that turns on an energy that this method can't give.", "These numbers aren't settled, and are only for information. With the Fermi level at the valence-band top, the formation energy came out at 6.67 eV at a charge of +3, 7.78 eV at +2 and 6.79 eV at +1. Counted from the valence-band top, the runs put the level (+3/+1) at 0.06 eV and the level (+1/0) at 0.60 eV.", "N₂ is taken as no richer than at 1000 K and 1 bar, and all else is at 0 K. With the Fermi level less than 1.59 eV below the conduction-band bottom its energy is below zero, so it would form until it had pushed the Fermi level back.", "The size correction reaches 2.8 eV in the first supercell, so the energy at a charge of −3 is less sure. HSE06 often makes so wide a gap too narrow, by a few tenths of an eV or, in the widest, by over 2 eV, so levels may lie further from one edge or both than is given, and one just inside the true gap may be missed. The edges' error also passes into the formation energies of charged states, and of those with a shallow or localised carrier.", "The chemical potentials rest on energies at 0 K in r²SCAN, by our DFT code, of the elements, the host and any competing phases, each relaxed within its symmetry and searched for lower magnetic states in small cells. Those phases were picked from lists of known and predicted crystals by earlier calculations and learned potentials' estimates, so one may have been missed. Unmeasured cells that seem to be only the host with a little of the guest weren't counted."], "on HSE06": ["Our DFT code then relaxed the perfect cell and ten of the defect's structures in HSE06, on the same lattice. The perfect cell's atoms hardly moved. The valence-band top and the gap of 5.77 eV are HSE06's by our DFT code for the crystal's own cell, whose atoms were relaxed likewise, but on a k-mesh and with its symmetry kept. That hardly changed the gap.", "The study in r²SCAN has these doubts. At a charge of +1, but for the move of the valence-band top to HSE06's, holes are bound hardly more deeply than in the perfect crystal, if at all, and may lie on the host. So that charge isn't counted. Whether a charge more positive than 0 is stable isn't known, since that turns on an energy that this method can't give. But for a further hole, the hybrid started only from what was supplied, and from that study's structures, so a level beside a charge of +1 isn't settled here either.", "At each structure's end our DFT code searched for a lower electronic state, with the net spin free. The atoms were held in that search, so it can miss a state that is lower only once they have moved. For the states that count it found none more than 0.03 eV lower.", "At a charge of +1 the defect was also relaxed from this hybrid's state at a charge of 0, with a further hole put on another N nearby, which gave the state that counts, whose gain on relaxing is from there. It takes the larger supercell's change at 0, whatever is said of its own charge. Last, this hybrid relaxed the defect straight from each supplied structure. At +1 that gave no clearly lower state that is counted.", "With r²SCAN, VASP also relaxed the states that are stable or nearly so in a larger supercell, of 168 atoms whose images lie 13.2 Å apart, and corrected them likewise. That changed their energies by +0.26 eV at +3, +0.06 eV at +2, −0.06 eV at +1, −0.02 eV at 0, 0.00 eV at −1, +0.03 eV at −2 and +0.02 eV at −3. HSE06 wasn't run in that cell, and its energies at those charges are given the same changes. A still larger cell might move a level by up to as much again, either way. Any other charge takes the change of the nearest one that was repeated.", "As the Fermi level rises through the gap, the defect's charge seems to go from +3 to 0, then −1, then −2, then −3. (+3/0) isn't settled, and came out 0.40 eV above the valence-band top and 5.36 eV below the conduction-band bottom. It takes more than one electron at once (negative U), and there the charge +2 lies 0.70 eV higher and +1 lies 0.01 eV higher. (0/−1) lies 0.83 eV above the valence-band top and 4.94 eV below the conduction-band bottom. (−1/−2) lies 1.47 eV above the valence-band top and 4.29 eV below the conduction-band bottom. (−2/−3) lies 2.24 eV above the valence-band top and 3.53 eV below the conduction-band bottom.", "Counting from the valence-band top, the study from r²SCAN's energies, in the same gap, has (+3/+1) at 0.06 eV; (+1/0) at 0.60 eV; (0/−1) at 1.00 eV; (−1/−2) at 1.71 eV; (−2/−3) at 2.44 eV. Not all of that study's levels are settled.", "At a charge of −3, it has 4 N at 1.89 Å, where Si had 4 N at 1.73 Å. At a charge of −2, with one unpaired electron and 65% of the atoms' spin on one N, it has 4 N at 1.87 to 1.95 Å, where Si had 4 N at 1.73 Å. At a charge of −1, with two unpaired electrons and 66% of the atoms' spin on two N, it has 4 N at 1.85 to 1.94 Å, where Si had 4 N at 1.73 Å. At a charge of 0, with three unpaired electrons and 68% of the atoms' spin on three N, it has 4 N at 1.84 to 1.91 Å, where Si had 4 N at 1.73 Å. At a charge of +3, it has 6 N at 2.10 to 2.47 Å, where Si had 4 N at 1.73 Å, and lies 2.6 Å off the site, and one N atom has moved 1.9 Å towards the defect's site, and two N have formed a bond of 1.51 Å.", "The defect's own relaxation in HSE06 gained 0.02 eV at +3, 0.04 eV at +2, 0.46 eV at +1, 0.17 eV at 0, 0.11 eV at −1, 0.01 eV at −2 and 0.00 eV at −3.", "At a charge of −2 the defect can capture an electron from the conduction-band bottom, which frees 3.53 eV. The atoms then move, by 0.9 amu^½ Å in mass-weighted distance, and give 0.91 eV to phonons, so the emission peaks at 2.62 eV. Of that relaxation, 0.25 eV is the correction for the cell's size, mostly for the ions' polarisation beyond it. The motion and its forces are only those within the cell. By the forces that set off that motion, the phonons' mean energy is 98 meV, and so the Huang–Rhys factor is 9.3. That makes the band 0.70 eV wide at half its height in the cold, and 0.72 eV at 300 K. The two states' parabolas cross 1.9 eV up, which is the classical barrier to capture without light. Any error in HSE06's gap passes into these energies. Stiff modes rule the phonons' mean energy, so the Huang–Rhys factor is a lower bound. This hybrid's light, as it's calculated here, wasn't checked against measurement.", "HSE06 often makes so wide a gap too narrow, by a few tenths of an eV or, in the widest, by over 2 eV, so levels may lie further from one edge or both than is given, and one just inside the true gap may be missed.", "The search can miss holes that are trapped on separate anions, and the hybrid was given a further start for them only where its notes say so, on one choice of atoms. So a state with several holes may lie lower than any here, by some tenths of an eV or more, which would move or add levels on the valence band's side.", "A further hole began with its spin parallel to the others. ", "At a charge of +3 it has moved so far that it is really an interstitial beside a vacancy.", "This Li has no valence electron left to give once the defect's charge is −3, so at +3 the further holes are on the host's atoms."], "on DD-RSH-CAM": ["Our DFT code then relaxed the perfect cell and ten of the defect's structures in DD-RSH-CAM, on the same lattice. The perfect cell's atoms moved by up to 0.01 Å, which gained 0.00 eV, and the defect's structures were given the same moves beforehand. The valence-band top and the gap of 6.87 eV are DD-RSH-CAM's by our DFT code for the crystal's own cell, whose atoms were relaxed likewise, but on a k-mesh and with its symmetry kept. That hardly changed the gap. DD-RSH-CAM's share of exact exchange falls from 100% at short range to 25% at long range, which is the inverse of the crystal's electronic permittivity, and is half way between at 0.3 Å.", "The study in r²SCAN has these doubts. At a charge of +1, but for the move of the valence-band top to HSE06's, holes are bound hardly more deeply than in the perfect crystal, if at all, and may lie on the host. So that charge isn't counted. Whether a charge more positive than 0 is stable isn't known, since that turns on an energy that this method can't give. But for a further hole, the hybrid started only from what was supplied, and from that study's structures, so a level beside a charge of +1 isn't settled here either.", "At each structure's end our DFT code searched for a lower electronic state, with the net spin free. The atoms were held in that search, so it can miss a state that is lower only once they have moved. For the states that count it found none more than 0.03 eV lower.", "At a charge of +1 the defect was also relaxed from this hybrid's state at a charge of 0, with a further hole put on another N nearby, which gave the state that counts, whose gain on relaxing is from there. It takes the larger supercell's change at 0, whatever is said of its own charge. Last, this hybrid relaxed the defect straight from each supplied structure. At +1 that gave no clearly lower state that is counted.", "With r²SCAN, VASP also relaxed the states that are stable or nearly so in a larger supercell, of 168 atoms whose images lie 13.2 Å apart, and corrected them likewise. That changed their energies by +0.26 eV at +3, +0.06 eV at +2, −0.06 eV at +1, −0.02 eV at 0, 0.00 eV at −1, +0.03 eV at −2 and +0.02 eV at −3. DD-RSH-CAM wasn't run in that cell, and its energies at those charges are given the same changes. A still larger cell might move a level by up to as much again, either way. Any other charge takes the change of the nearest one that was repeated.", "As the Fermi level rises through the gap, the defect's charge seems to go from +3 to +1, then 0, then −1, then −2, then −3. (+3/+1) isn't settled, and came out 0.69 eV above the valence-band top and 6.19 eV below the conduction-band bottom. It takes more than one electron at once (negative U), and there the charge +2 lies 1.24 eV higher. (+1/0) isn't settled, and came out 1.15 eV above the valence-band top and 5.72 eV below the conduction-band bottom. (0/−1) lies 1.60 eV above the valence-band top and 5.27 eV below the conduction-band bottom. (−1/−2) lies 2.24 eV above the valence-band top and 4.63 eV below the conduction-band bottom. (−2/−3) lies 3.03 eV above the valence-band top and 3.84 eV below the conduction-band bottom.", "Counting from the valence-band top, the study from r²SCAN's energies, in HSE06's gap of 5.8 eV, has (+3/+1) at 0.06 eV; (+1/0) at 0.60 eV; (0/−1) at 1.00 eV; (−1/−2) at 1.71 eV; (−2/−3) at 2.44 eV. That puts (+3/+1) 5.71 eV, (+1/0) 5.17 eV, (0/−1) 4.77 eV, (−1/−2) 4.06 eV and (−2/−3) 3.33 eV below HSE06's conduction-band bottom. Not all of that study's levels are settled.", "At a charge of −3, it has 4 N at 1.90 Å, where Si had 4 N at 1.73 Å. At a charge of −2, with one unpaired electron and 70% of the atoms' spin on one N, it has 4 N at 1.87 to 1.96 Å, where Si had 4 N at 1.73 Å. At a charge of −1, with two unpaired electrons and 71% of the atoms' spin on two N, it has 4 N at 1.86 to 1.96 Å, where Si had 4 N at 1.73 Å. At a charge of 0, with three unpaired electrons and 72% of the atoms' spin on three N, it has 4 N at 1.85 to 1.92 Å, where Si had 4 N at 1.73 Å. At a charge of +1, with four unpaired electrons and 73% of the atoms' spin on four N, it has 4 N at 1.88 to 1.92 Å, where Si had 4 N at 1.73 Å.", "The defect's own relaxation in DD-RSH-CAM gained 0.05 eV at +3, 0.06 eV at +2, 0.43 eV at +1, 0.34 eV at 0, 0.21 eV at −1, 0.03 eV at −2 and 0.01 eV at −3.", "At a charge of −2 the defect can capture an electron from the conduction-band bottom, which frees 3.84 eV. The atoms then move, by 1.0 amu^½ Å in mass-weighted distance, and give 1.01 eV to phonons, so the emission peaks at 2.83 eV. Of that relaxation, 0.25 eV is the correction for the cell's size, mostly for the ions' polarisation beyond it. The motion and its forces are only those within the cell. By the forces that set off that motion, the phonons' mean energy is 98 meV, and so the Huang–Rhys factor is 10. That makes the band 0.74 eV wide at half its height in the cold, and 0.76 eV at 300 K. The two states' parabolas cross 2.0 eV up, which is the classical barrier to capture without light. Any error in DD-RSH-CAM's gap passes into these energies. Stiff modes rule the phonons' mean energy, so the Huang–Rhys factor is a lower bound. This hybrid's light, as it's calculated here, wasn't checked against measurement.", "The search can miss holes that are trapped on separate anions, and the hybrid was given a further start for them only where its notes say so, on one choice of atoms. So a state with several holes may lie lower than any here, by some tenths of an eV or more, which would move or add levels on the valence band's side.", "A further hole began with its spin parallel to the others. "]}, "run_times": ["HSE06 single point, with a search for lower states, in our DFT code (84 atoms): 217 s on 8 vCPUs (AMD EPYC).", "HSE06 relaxation, with a search for lower states, in our DFT code, 11 runs (84 atoms): 79 to 1,491 s each on 8 vCPUs (AMD EPYC, Intel Xeon).", "HSE06 band edges of the host in our DFT code (14 atoms): 9 s on 16 vCPUs (AMD EPYC).", "HSE06 relaxation of the host's own cell in our DFT code (14 atoms): 15 s on 8 vCPUs (AMD EPYC).", "HSE06 band edges of the host in our DFT code (14 atoms): 36 s on 8 vCPUs (Intel Xeon).", "DD-RSH-CAM single point, with a search for lower states, in our DFT code (84 atoms): 264 s on 8 vCPUs (AMD EPYC).", "DD-RSH-CAM relaxation, with a search for lower states, in our DFT code, 11 runs (84 atoms): 142 to 2,311 s each on 8 vCPUs (AMD EPYC, Intel Xeon).", "DD-RSH-CAM band edges of the host in our DFT code (14 atoms): 12 s on 16 vCPUs (AMD EPYC).", "DD-RSH-CAM relaxation of the host's own cell in our DFT code (14 atoms): 55 s on 8 vCPUs (Intel Xeon).", "DD-RSH-CAM band edges of the host in our DFT code (14 atoms): 49 s on 8 vCPUs (Intel Xeon).", "HSE06 single point, with a search for lower states, in our DFT code (84 atoms): 9 s on one H200.", "DD-RSH-CAM single point, with a search for lower states, in our DFT code (84 atoms): 13 s on one H200.", "HSE06 single point of a reference in our DFT code, 2 runs (1 to 2 atoms): 13 to 15 s each on 8 vCPUs (AMD EPYC, Intel Xeon).", "r²SCAN single point, with a search for lower states, in our DFT code, 7 runs (84 atoms): 31 to 121 s each on 8 vCPUs (AMD EPYC).", "r²SCAN single point of a reference in our DFT code, 2 runs (1 to 2 atoms): 3 to 6 s each on 8 vCPUs (AMD EPYC, Intel Xeon).", "G₀W₀ of the host in our DFT code (14 atoms): 8 s on 16 vCPUs (AMD EPYC).", "G₀W₀ of a doped supercell in our DFT code (84 atoms): 48 s on 16 vCPUs (Intel Xeon)."]}